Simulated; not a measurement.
{"material": "amorphous Si₈₂Zr₁₈ oxide", "family": "silicate glasses and oxynitrides", "design": {"base": "Si", "second": "Zr", "second_percent": 18, "third": null, "third_percent": 0, "fourth": null, "fourth_percent": 0, "nitrogen": 0}, "nominal_atomic_percent": {"O": 66.67, "Si": 27.33, "Zr": 6.0}, "method": "The learned potential PET-MAD-S 1.6 cooled 6 melts of about 100 atoms (starting temperature 4200 to 4500 K) at 93 to 98 K/ps, with its pressure corrected to DFT's, to 45% of their starting temperature, and then to 300 K in a few ps. r²SCAN+rVV10 then relaxed each glass's atoms and volume at 0 K. Springs kept the hot anions from pairing. So fast a quench leaves more disorder than a real glass has, and the composition may really crystallise or unmix. VASP then calculated the cells in r²SCAN+rVV10 at one k-point, without spin. A cell counts as relaxed if no force is over 0.15 eV/Å. A learned potential proposes how the ions follow a strain or a field, and directions in which it slides are pinned. That can leave one cell's modulus a fifth too high. The moduli are Voigt's averages, an upper bound. Neighbours are counted within 1.32 times the cation's usual distance to its three nearest anions, and their means are over the cations. The mean bond length averages each kind of bond's median. The formation energy is from the elements' crystals and molecules, whose runs had their own cutoff and k-meshes, with no correction. The electrons' responses are plain r²SCAN's. The spectrum is of independent electrons on a finer mesh, with the empty bands raised by HSE06's shift. Tauc's line is fitted where α is 30,000 to 200,000 per cm, and no gap is given where it ends well below the cells' lowest transitions. The index is at 633 nm, from ε∞ in a finite field, with that spectrum's dispersion.", "check_against_measurements": {"summary": "Against measurements on dense films and bulk glasses of oxides and oxynitrides, this method's mean error, and its root-mean-square error in a change, were: density 1% low and 5% (45 cases); Young's modulus 18% low and 21% (29 cases); index 1% high and 3% (34 cases); dielectric constant κ 3% low and 37% (76 cases); Tauc gap 13% low and 23% (31 cases, and 1 with no value). Over amorphous materials of all sorts, they were 1% high and 2% for 50 bond lengths, and 1% high and 13% for 53 coordination numbers. No formation energy or thermal conductivity was compared.", "properties": {"density": {"bar": "met", "least_change_taken_as_resolved": "12%"}, "Young's modulus": {"bar": "missed, with an error in a change of 21% (23% among films), against a bar of 11% and 64% for predicting no change", "least_change_taken_as_resolved": "26%"}, "refractive index": {"bar": "missed, with an error in a change of 4.1% among films, against a bar of 3.5% and 19% for predicting no change", "least_change_taken_as_resolved": "7%"}, "dielectric constant κ": {"bar": "missed, with an error in a change of 37% (45% among films), against a bar of 15% and 90% for predicting no change", "least_change_taken_as_resolved": "57%"}, "Tauc gap": {"bar": "missed, with an error in a change of 23%, against a bar of 9% and 39% for predicting no change", "least_change_taken_as_resolved": "26%"}, "mean bond length": {"bar": "missed, with an error in a change of 2.7% among films, against a bar of 2% and 22% for predicting no change", "least_change_taken_as_resolved": "4%"}, "mean coordination number": {"bar": "missed, with an error in a change of 13% (15% among films), against a bar of 10% and 69% for predicting no change", "least_change_taken_as_resolved": "17%"}}}, "density_g_per_cm3": {"mean": 2.695, "standard_error": 0.091, "cells": 6}, "youngs_modulus_gpa": {"mean": 64.974, "standard_error": 5.782, "cells": 6}, "refractive_index": {"mean": 1.563, "standard_error": 0.028, "cells": 4}, "static_dielectric_constant": {"mean": 5.424, "standard_error": 0.167, "cells": 4}, "tauc_gap_ev": {"mean": 6.054, "standard_error": 0.136, "cells": 4}, "mean_coordination": {"mean": 4.186, "standard_error": 0.029, "cells": 6}, "mean_bond_length_angstrom": {"mean": 1.705, "standard_error": 0.005, "cells": 6}, "formation_energy_ev_per_atom": {"mean": -3.061, "standard_error": 0.006, "cells": 6}, "reuss_lower_bound_on_youngs_modulus_gpa": 59.265, "neighbours": {"O": {"Si": {"number": 1.638, "median_distance_angstrom": 1.62}, "Zr": {"number": 0.455, "median_distance_angstrom": 2.013}}, "Si": {"O": {"number": 4.0, "median_distance_angstrom": 1.62}}, "Zr": {"O": {"number": 5.028, "median_distance_angstrom": 2.013}}}, "spectrum": {"note": "Near and below the gap it includes the defect states that so fast a quench leaves.", "photon_energy_ev": [5.1, 5.6, 6.1, 6.6, 7.1, 7.6, 8.1, 8.6, 9.1], "epsilon_2": [0.003, 0.004, 0.025, 0.17, 0.452, 0.994, 1.052, 1.185, 1.337]}, "notes_on_the_results": {"remarks": ["HSE06's highest filled and lowest empty levels at Γ, which may be a defect's, lie 5.64, 3.79, 5.16, 5.81 eV apart in the cells. It puts the six levels on each side of the gap 1.22 eV further apart, on average, than r²SCAN does.", "Tauc's line is fitted to the cells' mean r²SCAN spectrum of independent electrons, raised by that much, where α is 30,000 to 200,000 cm⁻¹. α first reaches 10,000 cm⁻¹ at 6.30 eV and 100,000 cm⁻¹ at 7.20 eV.", "The cells' own indices are 1.612, 1.482, 1.583, 1.573, and those cells' mean density is 2.652 g/cm³."]}, "run_times": ["melt and quench on the learned potential PET-MAD-S 1.6, 4 runs (99 atoms): 9,309 to 10,165 s each on 4 vCPUs (AMD EPYC).", "r²SCAN+rVV10 relaxation in VASP, 6 runs (99 to 102 atoms): 240 to 443 s each on 16 vCPUs (AMD EPYC, Intel Xeon).", "r²SCAN response to a field in VASP, 4 runs (99 atoms): 1,255 to 1,680 s each on 16 vCPUs (AMD EPYC, Intel Xeon).", "r²SCAN response to a field in VASP (again, by damped steps, as the Born charges had missed their sum rule), 3 runs (99 atoms): 1,041 to 1,301 s each on 16 vCPUs (Intel Xeon).", "r²SCAN+rVV10 force constants in VASP, 4 runs (99 atoms): 259 to 692 s each on 16 vCPUs (AMD EPYC, Intel Xeon).", "r²SCAN+rVV10 elastic constants in VASP, 6 runs (99 to 102 atoms): 603 to 1,055 s each on 16 vCPUs (AMD EPYC, Intel Xeon).", "HSE06 levels in VASP, 4 runs (99 atoms): 132 to 212 s each on 16 vCPUs (AMD EPYC, Intel Xeon).", "r²SCAN optical spectrum in VASP, 4 runs (99 atoms): 430 to 635 s each on 16 vCPUs (Intel Xeon).", "melt and quench on the learned potential PET-MAD-S 1.6 (with VASP's single points, to correct its pressure), 2 runs (99 to 102 atoms): 5,628 to 7,734 s each on 4 vCPUs (AMD EPYC)."]}